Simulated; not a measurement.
{"formula": "Sr5Ga6O14", "space_group": "P2_1/c", "property": "electronic permittivity and Born charges", "method": {"name": "HSE06 perturbation theory, with the ions held, on the structure from r²SCAN", "program": "dft", "known_error": "In our tests of HSE06 on 19 crystals without moments, the electronic permittivity was typically 2% from the measured one, and at worst 35% too low."}, "notes": ["The indices and the reflectance, at normal incidence, hold well below the gap and above the vibrations, and the polarisability is by Clausius and Mossotti's relation. A single permittivity is a mean over directions, and the single index and the reflectance follow from the mean electronic permittivity. The principal indices are listed lowest first, and the birefringence is their spread.", "Tensors have x along a and y in the plane of a and b, and a Born tensor is that of the atom at its site's listed position, with a row for each direction of the field. An element's sites are numbered in the structure's order.", "The structure's stability wasn't tested in HSE06.", "The remaining notes are on the crystal's structure and ground state.", "The measured crystal that matches it was made under high pressure, and may be only metastable at normal pressure.", "The gap in r²SCAN is typically 20 to 30% too narrow, by our tests."], "structure": {"cell": {"a": 8.155, "b": 8.191, "c": 10.895, "beta": 92.34}, "sites": [["Sr", "2a", 0, 0, 0], ["Sr", "4e", 0.1594, 0.09, 0.469], ["Sr", "4e", 0.4083, 0.7477, 0.0026], ["Ga", "4e", 0.1043, 0.7286, 0.7394], ["Ga", "4e", 0.2688, 0.0862, 0.753], ["Ga", "4e", 0.3867, 0.0597, 0.2122], ["O", "4e", 0.1015, 0.1816, 0.8378], ["O", "4e", 0.1058, 0.7208, 0.9056], ["O", "4e", 0.1631, 0.5774, 0.1618], ["O", "4e", 0.228, 0.5819, 0.6514], ["O", "4e", 0.3369, 0.2381, 0.6387], ["O", "4e", 0.4133, 0.0586, 0.3772], ["O", "4e", 0.4243, 0.0104, 0.8654]], "relaxed_in": "r²SCAN", "starting_structure": "a measured one from the Crystallography Open Database"}, "values": {"electronic_permittivity": 3.13, "refractive_index": 1.77, "principal_refractive_indices": [1.763, 1.767, 1.774], "birefringence": 0.011, "reflectance_below_the_gap": 0.077, "electronic_polarisability_Å3_per_formula_unit": 36.0, "electronic_permittivity_tensor": [[3.12, 0, -0.02], [0, 3.12, 0], [-0.02, 0, 3.14]], "born_charges_e": [{"site": "Sr1", "mean": 2.52, "tensor": [[2.27, -0.21, 0.06], [-0.18, 2.55, -0.24], [0.07, -0.21, 2.75]]}, {"site": "Sr2", "mean": 2.47, "tensor": [[2.46, -0.08, -0.08], [-0.02, 2.35, -0.12], [-0.14, -0.06, 2.62]]}, {"site": "Sr3", "mean": 2.47, "tensor": [[2.48, -0.12, 0.02], [-0.1, 2.41, 0], [0.01, -0.02, 2.52]]}, {"site": "Ga1", "mean": 2.62, "tensor": [[2.59, 0.09, -0.07], [0.08, 2.66, -0.04], [0, -0.05, 2.62]]}, {"site": "Ga2", "mean": 2.69, "tensor": [[2.93, -0.11, 0.04], [-0.03, 2.81, -0.03], [-0.02, 0.06, 2.34]]}, {"site": "Ga3", "mean": 2.6, "tensor": [[2.63, -0.08, -0.07], [-0.02, 2.74, 0.03], [0.01, 0, 2.44]]}, {"site": "O1", "mean": -2.09, "tensor": [[-2.45, 0.27, 0.02], [0.22, -1.88, -0.16], [0.09, -0.18, -1.92]]}, {"site": "O2", "mean": -1.98, "tensor": [[-1.82, 0, 0.04], [0.05, -1.91, 0.04], [0.04, 0.05, -2.21]]}, {"site": "O3", "mean": -2.05, "tensor": [[-1.71, 0.37, -0.06], [0.44, -2.49, -0.2], [-0.09, -0.1, -1.94]]}, {"site": "O4", "mean": -2.02, "tensor": [[-2.19, 0.5, 0.02], [0.52, -2.05, -0.03], [-0.08, 0.04, -1.82]]}, {"site": "O5", "mean": -2.01, "tensor": [[-1.7, -0.38, 0.11], [-0.44, -2.4, -0.09], [0.08, -0.1, -1.92]]}, {"site": "O6", "mean": -2.02, "tensor": [[-2.03, -0.07, 0.08], [-0.08, -1.72, -0.08], [0.13, -0.11, -2.3]]}, {"site": "O7", "mean": -1.97, "tensor": [[-2.31, 0.35, -0.08], [0.27, -1.79, 0.11], [-0.08, 0.09, -1.81]]}]}, "ground_state": {"method": "r²SCAN", "program": "dft", "energy_above_hull_meV_per_atom": 4, "magnetic_order": "none"}, "notes_on_the_results": {"notes": ["The field's k-mesh was a little too coarse. So the response is corrected by two thirds of the change that r²SCAN shows from that mesh to a converged one, since HSE06's electronic permittivity changed by about that share in our tests. Uncorrected, its mean is 3.10."]}, "run_times": {"this_property": ["HSE06 single point (50 atoms, 4 k-points): 5.0 min on 16 vCPUs (AMD EPYC).", "HSE06 DFPT permittivity and Born charges with their ground state (50 atoms, 4 k-points): 30 min on 16 vCPUs (AMD EPYC).", "r²SCAN DFPT permittivity and Born charges with their ground state, 2 runs (50 atoms): 4.6 min (4 k-points) and 13 min (18 k-points, 32-point k-mesh for the field's response in a reduced basis) on 16 vCPUs (Intel Xeon).", "Together these used 14 vCPU-hours."]}}